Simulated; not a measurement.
{"formula": "C10H10CoF6O5", "space_group": "P-1", "property": "Bader charges", "method": {"name": "r²SCAN+rVV10, with Bader's analysis of the density", "program": "our DFT code", "known_error": "In our tests on over 100 crystals, our DFT code's and VASP's mean charges of an element differed by 0.01 e in the median, and by about 0.3 e at most, in perchlorates, where our DFT code's match a calculation with all the electrons."}, "notes": ["Sites are numbered by element in the order of the structure's list, and are given only where an element's atoms differ by 0.05 e or more.", "A Bader charge is not an oxidation state: in a salt it's usually smaller, and in an alloy it also counts how the atoms share the space.", "Our own script averages the atoms' charges, and gives any maximum of the density on a bond between two like atoms of a non-metal or metalloid to those atoms.", "The remaining notes are on the crystal's structure and ground state.", "Without a U, the gap in r²SCAN+rVV10 of a compound with moments on an open d shell can be several times too narrow.", "r²SCAN+rVV10 can choose the wrong magnetic order, or give one to a crystal that really has none."], "structure": {"cell": {"a": 7.475, "b": 9.386, "c": 9.277, "alpha": 94.72, "beta": 91.36, "gamma": 93.31}, "sites": [["Co", "2i", 0.1931, 0.0662, 0.0478], ["H", "2i", 0.0781, 0.837, 0.4422], ["H", "2i", 0.1192, 0.0163, 0.3978], ["H", "2i", 0.1919, 0.2612, 0.6363], ["H", "2i", 0.2252, 0.879, 0.3013], ["H", "2i", 0.2024, 0.7954, 0.954], ["H", "2i", 0.3236, 0.4261, 0.3723], ["H", "2i", 0.4054, 0.8375, 0.0129], ["H", "2i", 0.3859, 0.6959, 0.2277], ["H", "2i", 0.4458, 0.3997, 0.69], ["H", "2i", 0.4978, 0.5666, 0.1229], ["C", "2i", 0.0284, 0.4761, 0.2272], ["C", "2i", 0.0497, 0.1127, 0.7561], ["C", "2i", 0.1008, 0.9046, 0.3539], ["C", "2i", 0.1327, 0.3397, 0.2095], ["C", "2i", 0.1969, 0.2056, 0.7336], ["C", "2i", 0.287, 0.3352, 0.2963], ["C", "2i", 0.3473, 0.2384, 0.8256], ["C", "2i", 0.3958, 0.2182, 0.2895], ["C", "2i", 0.4375, 0.7731, 0.6093], ["C", "2i", 0.4845, 0.3505, 0.7871], ["O", "2i", 0.0327, 0.0409, 0.8677], ["O", "2i", 0.0695, 0.2486, 0.1119], ["O", "2i", 0.2791, 0.8627, 0.0154], ["O", "2i", 0.3722, 0.101, 0.2151], ["O", "2i", 0.377, 0.1812, 0.9434], ["F", "2i", 0.049, 0.5437, 0.3603], ["F", "2i", 0.0859, 0.5685, 0.1324], ["F", "2i", 0.1475, 0.5537, 0.7995], ["F", "2i", 0.2967, 0.8257, 0.6776], ["F", "2i", 0.3879, 0.6382, 0.5556], ["F", "2i", 0.4699, 0.8506, 0.4963]], "relaxed_in": "r²SCAN+rVV10", "starting_structure": "a measured one from the Crystallography Open Database"}, "values": {"mean_charges_e": {"Co": 1.48, "H": 0.17, "C": 0.7, "O": -1.22, "F": -0.68}, "charges_of_unlike_sites_e": {"H1": 0.03, "H2": 0.04, "H3": 0.04, "H4": 0.08, "H5": 0.62, "H6": 0.09, "H7": 0.65, "H8": 0.06, "H9": 0.03, "H10": 0.04, "C1": 1.87, "C2": 0.77, "C3": -0.03, "C4": 0.88, "C5": -0.01, "C6": -0.03, "C7": 0.8, "C8": 0.91, "C9": 1.86, "C10": -0.03, "O1": -1.24, "O2": -1.2, "O3": -1.24, "O4": -1.19, "O5": -1.24}, "mean_basin_volumes_Å3": {"Co": 8.8, "H": 5.7, "C": 8.2, "O": 15.0, "F": 15.3}}, "ground_state": {"method": "r²SCAN+rVV10", "program": "our DFT code", "energy_above_hull_meV_per_atom": 258, "magnetic_order": "antiferromagnetic"}, "notes_on_the_results": {"notes": ["The basins leave out 3% of the cell, where the density is under 0.001 electrons per bohr³.", "The remaining notes are on the crystal's structure and ground state.", "Its volume ends 7% smaller than in the measured structure from which it began. The calculation leaves out thermal and zero-point expansion."]}, "run_times": {"this_property": ["Our DFT code, r²SCAN+rVV10 single point with Bader charges (64 atoms, 60 k-points, spin-polarised): 4.4 min on 16 vCPUs (Intel Xeon)."]}}